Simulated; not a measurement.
{"formula": "Ba3IrO6", "space_group": "Fm-3m", "property": "Bader charges", "method": {"name": "r²SCAN, with Bader's analysis of the density", "program": "our DFT code", "known_error": "In our tests on over 100 crystals, our DFT code's and VASP's mean charges of an element differed by 0.01 e in the median, and by about 0.3 e at most, in perchlorates, where our DFT code's match a calculation with all the electrons."}, "notes": ["Sites are numbered by element in the order of the structure's list, and are given only where an element's atoms differ by 0.05 e or more.", "A Bader charge is not an oxidation state: in a salt it's usually smaller, and in an alloy it also counts how the atoms share the space.", "Our own script averages the atoms' charges, and gives any maximum of the density on a bond between two like atoms of a non-metal or metalloid to those atoms.", "The values leave out spin–orbit coupling.", "The remaining notes are on the crystal's structure and ground state.", "The magnetic orders were compared without spin–orbit coupling, which is strong on Ir, and can change which is lowest.", "r²SCAN can choose the wrong magnetic order, or give one to a crystal that really has none."], "caution": "The crystal's structure or ground state is in some doubt; see the notes after the results.", "structure": {"cell": {"a": 8.804}, "sites": [["Ba", "4a", 0, 0, 0], ["Ba", "8c", 0.25, 0.25, 0.25], ["Ir", "4b", 0.5, 0.5, 0.5], ["O", "24e", 0.282, 0, 0]], "relaxed_in": "r²SCAN", "starting_structure": "a calculated one from the Open Quantum Materials Database"}, "values": {"mean_charges_e": {"Ba": 1.58, "Ir": 2.33, "O": -1.18}, "charges_of_unlike_sites_e": {"Ba1": 1.51, "Ba2": 1.62}, "mean_basin_volumes_Å3": {"Ba": 24.2, "Ir": 10.2, "O": 14.6}}, "ground_state": {"method": "r²SCAN", "program": "our DFT code", "energy_above_hull_meV_per_atom": 47, "magnetic_order": "antiferromagnetic"}, "notes_on_the_results": {"notes": ["The remaining notes are on the crystal's structure and ground state.", "The crystal lies 47 meV per atom above another structure of this formula, one from OQMD in space group C2/m.", "Without a U, the gap in r²SCAN of a compound with moments on an open d shell can be several times too narrow."]}, "run_times": {"this_property": ["Our DFT code, r²SCAN single point with Bader charges (20 atoms, 108 k-points, spin-polarised): 16 s on 16 vCPUs (AMD EPYC)."]}}